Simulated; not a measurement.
{"material": "anatase TiO₂, as a (001) film strained 50% of the way to the lattice of SrRuO₃", "wanted": "its permittivity, soft modes and gap, as a capacitor's dielectric", "series": ["anatase TiO₂, as a (001) film strained 50% of the way to the lattice of an electrode: the electrode changes", "anatase TiO₂, as a (001) film strained towards the lattice of SrRuO₃: the share of the misfit changes"], "method": "Plane-wave PAW DFT in VASP 6.6.1 (a patched build, r10), at 0 K and without spin, in a neutral periodic cell, Ti₈O₁₆. It has a cutoff of 600 eV, mostly the GW potentials, a correction for Pulay stress, and 8 k-points, moved a quarter of a step off Γ. The learned potential PET-MAD searched for distortions from 33 shaken starts, and PBEsol relaxed its lowest minimum. Each functional relaxed the atoms and the lattice itself, and went on downhill wherever a vibration at Γ was unstable, alone or with a strain, whose stiffness was taken from the learned potential. So only distortions with this cell's period were tried. The film is a bulk cell with no surfaces, which can stretch and shear out of its plane. Its strain is counted from the stress-free cell's lattice in the same functional, made tetragonal at its own volume, and is positive in tension. The electrode gives only its lattice, which is relaxed in that functional without spin. The misfit is between the two crystals' lattices, each averaged to its ideal phase's symmetry. Force constants are by central differences: along all 69 directions in PBEsol, and along the soft and polar ones (15 in r²SCAN+rVV10 and 17 in the LDA) in the others, with PBEsol's between the rest. Optical permittivities and Born charges are by perturbation theory, which VASP doesn't have for meta-GGAs. So each permittivity that is labelled r²SCAN+rVV10 has that functional's structure and forces, but PBEsol's optical part and Born charges on that structure. For fields of 1 MV/cm, the atoms are relaxed at fixed strain under the field's forces on their zero-field Born charges, with the symmetry that the field leaves. Gaps are on a finer mesh through Γ. A hybrid's is for the r²SCAN+rVV10 structure, as PBEsol's gap there plus the hybrid's change from it on a coarse mesh. The dielectric-dependent hybrid is PBE0 with its share of exact exchange set to 1 over PBEsol's mean optical permittivity there. G₀W₀'s gap is likewise PBEsol's plus its change, from PBEsol's orbitals in the primitive cell, with full-frequency screening and the basis extrapolated from cutoffs of 250 and 400 eV.", "definitions": "Permittivities are relative and at fixed strain, for one domain with classical ions at 0 K, and have no part from moving walls, hopping defects or carriers. a, b and c are the conventional axes of the ideal anatase structure, as this cell deforms them. Where it shears them, values along a, b and c are along the three perpendicular directions that lie nearest to them. A mean is a third of the trace. A numerical range is for every force constant being 0.1 eV/Å² stiffer or softer, and a permittivity is given as over a value where a direction that carries a dipole is too flat to resolve. The permittivity between two fields is the change in electric displacement over the change in field, each applied to the relaxed cell. An axis's soft mode is the lowest transverse vibration that gives at least a tenth of the ions' permittivity along it, or else the one that gives most. Where several give about a tenth, a slight change in the forces can change which that is. Even with no strain, a film's plane can split equal vibrations, and so their share. A negative frequency is an imaginary one. A polar distortion is one that allows a polarisation which the ions on their ideal sites wouldn't, and may be only a dopant's off-centring. Shifts are from the nearest ideal sites, less the anions' mean shift. Their polarisation has no part from the electrons, and includes that of the atoms that move around a dopant or vacancy, which isn't ferroelectricity. Space groups hold within 0.012 Å, and coordinations are Hoppe's effective ones. A cell's framework is the bonds of the cations on Ti's sites, up to 1.3 times each one's mean length. The cell counts as its phase while it keeps most of the ideal framework's bonds, gains few others, and keeps roughly its shape, so it may be tilted, distorted, or rebuilt around a dopant.", "known_errors": ["Against measurements, where the first method is judged by marks that were set beforehand. In these checks alone, a cell with any polar distortion counts as having a 1/ε of 0, since none of the measured crystals is ferroelectric.", "1/ε of rutile, anatase, SnO₂ and GeO₂ at room temperature, in r²SCAN+rVV10, PBEsol and the LDA: 7 values are off by a mean 27%, 31% and 21%, or with signs −23%, −31% and −19% (mark 20%). That misses.", "1/ε of rutile, titanates and BaZrO₃ under 50 K, in r²SCAN+rVV10, PBEsol and the LDA: 6 values are off by a mean 32%, 49% and 31%, or with signs −27%, −49% and −2.7% (mark 20%). That misses.", "1/ε between undoped oxides or their axes, in r²SCAN+rVV10, PBEsol and the LDA: 20 changes are off by 23%, 24% and 26% of their mean size (mark 50%); the sign is right in 20, 20 and 20 of 20 (mark 80%). That passes. Scored again afterwards, with each polar cell's own permittivity: 20 changes are off by 24%, 26% and 26% of their mean size; the sign is right in 20, 19 and 20 of 20.", "Anatase's soft mode under strain, with no measurement on strained rutile, in r²SCAN+rVV10, PBEsol and the LDA: 3 changes are off by 113%, 121% and 62% of their mean size (mark 50%); the sign is right in 3, 3 and 3 of 3 (mark 100%). That misses.", "SrTiO₃'s permittivity between ±1 MV/cm at room temperature, from a fit that is probably extrapolated, and which of two directions in rutile a field lowers more, in r²SCAN+rVV10, PBEsol and the LDA: 1 value is off by 39%, 54% and 17%, or with signs 39%, 54% and 17% (mark 30%); the sign is right in 1, 1 and 1 of 1 (mark 100%). That misses.", "Undoped oxides' soft modes at room temperature, in r²SCAN+rVV10, PBEsol and the LDA: 11 values are off by a mean 17%, 27% and 15%, or with signs −14%, −27% and −9% (mark 15%). That misses.", "Lattice constants from rutile to RuO₂, IrO₂ and SnO₂, in r²SCAN+rVV10, PBEsol and the LDA: 6 changes are off by 10%, 17% and 16% of their mean size (mark 20%); the sign is right in 6, 6 and 6 of 6 (mark 100%). That passes.", "Undoped oxides' lattice constants at room temperature, in r²SCAN+rVV10, PBEsol and the LDA: 12 values are off by a mean 0.2%, 0.3% and 1.2%, or with signs −0.2%, −0.3% and −1.2% (mark 0.5%). That passes.", "Undoped oxides' optical permittivity, which for the first method is PBEsol's on its structure, in r²SCAN+rVV10, PBEsol and the LDA: 7 values are off by a mean 15%, 16% and 15%, or with signs 15%, 16% and 15% (mark 10%). That misses.", "Undoped oxides' gaps, mostly optical ones, in HSE06, the dielectric-dependent hybrid, r²SCAN+rVV10, PBEsol and the LDA: 18 values are off by a mean 8%, 6%, 29%, 42% and 40%, or with signs −2.6%, 3.0%, −29%, −42% and −40% (mark 10%); 11 changes are off by 38%, 20%, 38%, 48% and 43% of their mean size (mark 50%); the sign is right in 10, 11, 10, 9 and 10 of 11 (mark 80%). That passes.", "A ferroelectric cell's permittivity is that of one frozen domain. So a dopant or strain that makes it more polar can lower it here, and yet raise it at room temperature, by bringing the Curie point nearer. No such permittivity has a check against measurements.", "A finer k-mesh moved a soft mode's force constant by up to 0.1 eV/Å² in rutile, anatase and SrTiO₃, which is about 3% of a permittivity of 100, and 30% of one of 1,000. Equivalent axes can differ by as much. Four cases were repeated whole on finer meshes, which moved their gaps by under 1%.", "In the first 63 repeats in Quantum ESPRESSO, with other potentials, PBEsol's 1/ε differed by a median 3%. Soft crystals differed more: KTaO₃'s permittivity was about 330 here and 2,500 there, and BaO's 109 and 75.", "The learned potential slightly favours polar forms. Of the first 135 cells that were searched again from another seed, two ended lower, by 1 and 4 meV per formula unit. "], "static_permittivity_normal_to_the_film": {"r²SCAN+rVV10": 26.8, "PBEsol": 28.5, "LDA": 26.7}, "static_permittivity_along_a_b_c": {"r²SCAN+rVV10": [100, 100, 26.8], "PBEsol": [115, 115, 28.5], "LDA": [80.7, 80.7, 26.7]}, "mean_static_permittivity": {"r²SCAN+rVV10": 75.8, "PBEsol": 86.0, "LDA": 62.7}, "optical_permittivity_along_a_b_c": {"PBEsol on the r²SCAN+rVV10 structure": [6.9, 6.9, 6.42], "PBEsol": [6.89, 6.89, 6.4], "LDA": [6.94, 6.94, 6.4]}, "normal to the film": {"static_permittivity's_numerical_range": {"r²SCAN+rVV10": [26.6, 26.9], "PBEsol": [28.4, 28.7], "LDA": [26.6, 26.9]}, "permittivity_between_fields_of_±1_MV_per_cm": {"r²SCAN+rVV10": 26.8, "PBEsol": 28.5, "LDA": 26.7}, "polarisation_gained_in_each_field_uC_per_cm2": {"r²SCAN+rVV10": [2.29, 2.29], "PBEsol": [2.43, 2.43], "LDA": [2.27, 2.27]}, "energy_stored_in_each_field_J_per_cm3": {"r²SCAN+rVV10": [1.15, 1.15], "PBEsol": [1.21, 1.21], "LDA": [1.13, 1.13]}}, "soft_mode_along_a_b_c_per_cm": {"r²SCAN+rVV10": [187, 187, 356], "PBEsol": [173, 173, 341], "LDA": [205, 205, 360]}, "its_share_of_the_ions'_permittivity": {"r²SCAN+rVV10": [0.94, 0.94, 1.0], "PBEsol": [0.95, 0.95, 1.0], "LDA": [0.89, 0.89, 1.0]}, "the_cell's_lowest_and_highest_optical_vibration_per_cm": {"PBEsol": [50, 774]}, "gap_eV": {"r²SCAN+rVV10": 2.37, "PBEsol": 1.98, "LDA": 1.94, "HSE06": 3.52, "dielectric-dependent hybrid": 3.31, "G₀W₀": 3.71}, "dielectric-dependent_hybrid's_share_of_exact_exchange": 0.148, "space_group": {"r²SCAN+rVV10": "I4_1/amd", "PBEsol": "I4_1/amd", "LDA": "I4_1/amd"}, "a_b_c_A": {"r²SCAN+rVV10": [3.842, 3.842, 9.3], "PBEsol": [3.835, 3.835, 9.321], "LDA": [3.803, 3.803, 9.238]}, "angles_deg": {"r²SCAN+rVV10": [90.0, 90.0, 90.0], "PBEsol": [90.0, 90.0, 90.0], "LDA": [90.0, 90.0, 90.0]}, "volume_per_formula_unit_A3": {"r²SCAN+rVV10": 34.32, "PBEsol": 34.27, "LDA": 33.41}, "mean_polar_shift_of_Ti_along_a_b_c_A": {"r²SCAN+rVV10": [0.0, 0.0, 0.0], "PBEsol": [0.0, 0.0, 0.0], "LDA": [0.0, 0.0, 0.0]}, "as_a_film": {"normal_along_a_b_c": [0.0, 0.0, 1.0], "electrode's_a_A": {"r²SCAN+rVV10": [3.91], "PBEsol": [3.9], "LDA": [3.864]}, "strain_of_a_that_sets_the_plane_percent": {"r²SCAN+rVV10": [1.79], "PBEsol": [1.73], "LDA": [1.63]}, "mean_stress_in_the_plane_GPa": {"r²SCAN+rVV10": 5.6, "PBEsol": 5.0, "LDA": 5.1}, "energy_over_the_stress-free_cell_meV_per_formula_unit": {"r²SCAN+rVV10": 21.2, "PBEsol": 18.0, "LDA": 17.0}}, "what_explains_them_in_r²SCAN+rVV10": {"by_element": {"Ti": {"mean_bond_A": 1.958, "shortest_bond_A": 1.955, "coordination": 6.0, "largest_shift_A": 0.0, "mean_PBEsol_born_charge_along_a_b_c_e": [6.5, 6.5, 5.87]}, "O": {"largest_shift_A": 0.03, "mean_PBEsol_born_charge_along_a_b_c_e": [-3.25, -3.25, -2.93]}}, "framework's_bonds": {"ideal": 48, "lost": 0, "new": 0}, "valence_edge": {"over_the_mean_potential_at_the_oxygen_cores_eV": 122.32, "elements'_shares": {"O": 0.97}}, "conduction_edge": {"over_the_mean_potential_at_the_oxygen_cores_eV": 124.69, "elements'_shares": {"Ti": 0.98}}}, "changes": {"from": "anatase TiO₂, as a (001) film at 0% biaxial strain", "1000 over the static permittivity normal to the film": {"r²SCAN+rVV10": 1.4, "PBEsol": 1.2, "LDA": 0.9, "methods_agree_on_the_sign": "yes"}, "1000 over the mean static permittivity": {"r²SCAN+rVV10": -7.7, "PBEsol": -7.6, "LDA": -6.5, "methods_agree_on_the_sign": "yes"}, "the permittivity between fields of ±1 MV/cm normal to the film": {"r²SCAN+rVV10": -1.0, "PBEsol": -1.1, "LDA": -0.7, "methods_agree_on_the_sign": "too close to tell"}, "the gap, in eV": {"r²SCAN+rVV10": -0.18, "PBEsol": -0.16, "LDA": -0.17, "HSE06": -0.17, "dielectric-dependent hybrid": -0.19, "methods_agree_on_the_sign": "yes"}}, "r²SCAN+rVV10_structure": {"cell_A": [[3.842, 3.842, 0.0], [3.842, -3.842, 0.0], [0.0, 0.0, -9.3]], "fractional_positions": {"Ti": "0.0000 0.5000 0.5000; 0.5000 0.0000 0.5000; 0.2500 0.2500 0.2500; 0.0000 0.0000 0.0000; 0.2500 0.7500 0.7500; 0.7500 0.2500 0.7500; 0.7500 0.7500 0.2500; 0.5000 0.5000 0.0000", "O": "0.0000 0.5000 0.2889; 0.0000 0.5000 0.7111; 0.0000 0.0000 0.7889; 0.5000 0.0000 0.2889; 0.2500 0.2500 0.0389; 0.2500 0.2500 0.4611; 0.5000 0.0000 0.7111; 0.0000 0.0000 0.2111; 0.2500 0.7500 0.5389; 0.2500 0.7500 0.9611; 0.5000 0.5000 0.7889; 0.7500 0.2500 0.5389; 0.7500 0.7500 0.0389; 0.7500 0.7500 0.4611; 0.7500 0.2500 0.9611; 0.5000 0.5000 0.2111"}}, "run_times": ["a search with the learned potential PET-MAD, 3 runs (20 to 24 atoms): 58 to 105 s each on 16 vCPUs (AMD EPYC, Intel Xeon).", "PBEsol relaxation in VASP, 5 runs (20 to 24 atoms): 121 to 1,332 s each on 16 vCPUs (AMD EPYC, Intel Xeon).", "PBEsol forces on displaced atoms in VASP, 2 runs (24 atoms): 459 to 558 s each on 16 vCPUs (AMD EPYC, Intel Xeon).", "r²SCAN+rVV10 relaxation in VASP, 3 runs (20 to 24 atoms): 557 to 2,132 s each on 16 vCPUs (Intel Xeon).", "PBEsol permittivity and Born charges by perturbation theory in VASP, 3 runs (24 atoms): 448 to 895 s each on 16 vCPUs (AMD EPYC).", "r²SCAN+rVV10 forces on displaced atoms in VASP, 2 runs (24 atoms): 898 to 1,277 s each on 16 vCPUs (AMD EPYC).", "r²SCAN+rVV10 relaxation under constant forces in VASP (24 atoms): 518 s on 16 vCPUs (Intel Xeon).", "r²SCAN+rVV10 levels on a fine mesh in VASP (24 atoms): 598 s on 16 vCPUs (AMD EPYC).", "PBEsol relaxation under constant forces in VASP (24 atoms): 142 s on 16 vCPUs (AMD EPYC).", "PBEsol levels on a fine mesh in VASP, 3 runs (24 atoms): 171 to 375 s each on 16 vCPUs (AMD EPYC).", "LDA relaxation in VASP, 3 runs (20 to 24 atoms): 91 to 1,963 s each on 16 vCPUs (AMD EPYC, Intel Xeon).", "LDA forces on displaced atoms in VASP, 3 runs (24 atoms): 140 to 302 s each on 16 vCPUs (AMD EPYC).", "LDA permittivity and Born charges by perturbation theory in VASP (24 atoms): 450 s on 16 vCPUs (AMD EPYC).", "LDA relaxation under constant forces in VASP (24 atoms): 65 s on 16 vCPUs (Intel Xeon).", "LDA levels on a fine mesh in VASP (24 atoms): 291 s on 16 vCPUs (Intel Xeon).", "HSE06 single point in VASP, 2 runs (24 atoms): 485 to 567 s each on 32 vCPUs (AMD EPYC).", "dielectric-dependent hybrid single point in VASP (24 atoms): 745 s on 32 vCPUs (AMD EPYC).", "PBEsol levels corrected by G₀W₀ in VASP (6 atoms): 850 s on 32 vCPUs (AMD EPYC)."]}